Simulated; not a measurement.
{"formula": "C2H10As2N2O4", "space_group": "C2/c", "property": "orbital make-up of the electronic states", "method": {"name": "r²SCAN+rVV10, with Löwdin's projections of the states", "program": "our DFT code", "known_error": "In our tests on 61 crystals, our DFT code and VASP agreed within 0.05 eV on a centre and 1 point on a share nine times in ten, but another choice of orbitals often changes a share by 10 to 60% of itself, and typically moves a centre by 0.1 eV, or by 0.3 for an early metal's d and 0.7 for a metal's p."}, "notes": ["Our DFT code projects the states on free atoms' orbitals, made orthogonal by Löwdin's method, and our own script averages over energy, so counts and shares are approximate.", "A shell's centre is the mean energy of the middle 80% of its filled states, over all its element's atoms, and its marks are the means around their 10% and 90% points. Its count includes its share of the bonds, so a formally empty shell has one too.", "Energies are from the valence-band top, and states are counted down to −12 eV, or −17 for As 4s. A shell may have gaps between its marks, so its centre is a mean and needn't be a level. Weight in a distant band can pull a mark far out, and the centre too.", "The shares of the highest filled and the lowest empty state are means over any states that are degenerate with them. Those within 0.3 eV can differ, since a flatter band nearby can outweigh that state.", "The rest of the states lies in shells that aren't named, such as most elements' outer s, or in no orbital, as between the atoms.", "The remaining notes are on the crystal's structure and ground state.", "The gap in r²SCAN+rVV10 is typically 20 to 30% too narrow, by our tests."], "caution": "Some of these results are doubtful; see the notes after them.", "values": {"filled_shells": {"C 2p": {"electrons_per_atom": 2.9, "centre_eV": -6.03, "lower_mark_eV": -9.4, "upper_mark_eV": -3.8}, "H 1s": {"electrons_per_atom": 0.6, "centre_eV": -6.77, "lower_mark_eV": -10.3, "upper_mark_eV": -3.8}, "As 4s": {"electrons_per_atom": 1.3, "centre_eV": -7.05, "lower_mark_eV": -10.6, "upper_mark_eV": -0.6}, "As 4p": {"electrons_per_atom": 1.8, "centre_eV": -3.67, "lower_mark_eV": -6.7, "upper_mark_eV": -0.6}, "O 2p": {"electrons_per_atom": 5.0, "centre_eV": -2.96, "lower_mark_eV": -7.3, "upper_mark_eV": -1.0}, "N 2p": {"electrons_per_atom": 4.0, "centre_eV": -7.45, "lower_mark_eV": -9.6, "upper_mark_eV": -3.4}}, "shares_within_0.3_eV_of_the_valence_band_top_percent": {"O 2p": 54, "As 4p": 23, "As 4s": 16, "N 2p": 2, "H 1s": 1, "C 2p": 1, "the rest": 3}, "shares_within_0.3_eV_of_the_conduction_band_bottom_percent": {"As 4p": 58, "O 2p": 15, "As 4s": 3, "H 1s": 3, "C 2p": 1, "the rest": 20}, "shares_of_the_highest_filled_state_percent": {"O 2p": 54, "As 4p": 23, "As 4s": 18, "H 1s": 1, "C 2p": 1, "N 2p": 1, "the rest": 3}, "shares_of_the_lowest_empty_state_percent": {"As 4p": 56, "O 2p": 16, "As 4s": 4, "H 1s": 4, "C 2p": 1, "the rest": 19}}, "structure": {"cell": {"a": 17.807, "b": 4.656, "c": 12.819, "beta": 133.5}, "sites": [["C", "8f", 0.0412, 0.0017, 0.2473], ["H", "8f", 0.034, 0.1871, 0.6904], ["H", "8f", 0.0343, 0.193, 0.1918], ["H", "8f", 0.1514, 0.1834, 0.451], ["H", "8f", 0.1517, 0.1881, 0.9489], ["H", "8f", 0.2048, 0.0024, 0.401], ["As", "8f", 0.1661, 0.4746, 0.1547], ["O", "8f", 0.1612, 0.4979, 0.5163], ["O", "8f", 0.2008, 0.0973, 0.1981], ["N", "8f", 0.1438, -0.0003, 0.3956]], "relaxed_in": "r²SCAN+rVV10", "starting_structure": "a measured one from the Crystallography Open Database"}, "ground_state": {"method": "r²SCAN+rVV10", "program": "our DFT code", "energy_above_hull_meV_per_atom": 93, "magnetic_order": "none"}, "notes_on_the_results": {"notes": ["What a shell has below the lowest energy that is counted, as in the 2s bands of N, O and F, is left out, so its count can be short. That limit may run through a band here, so the marks and centres of H 1s may depend on it."]}, "run_times": {"this_property": ["Our DFT code, r²SCAN+rVV10 single point with density of states (40 atoms, 6×6×6 k-mesh, 13×13×13 k-mesh for the density of states): 3.3 min on 16 vCPUs (AMD EPYC)."]}}